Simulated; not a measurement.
{"formula": "Ta7V6", "space_group": "R-3m", "property": "orbital make-up of the electronic states", "method": {"name": "r²SCAN, with Löwdin's projections of the states", "program": "our DFT code", "known_error": "In our tests on 61 crystals, our DFT code and VASP agreed within 0.05 eV on a centre and 1 point on a share nine times in ten, but another choice of orbitals often changes a share by 10 to 60% of itself, and typically moves a centre by 0.1 eV, or by 0.3 for an early metal's d and 0.7 for a metal's p."}, "notes": ["Our DFT code projects the states on free atoms' orbitals, made orthogonal by Löwdin's method, and our own script averages over energy, so counts and shares are approximate.", "A shell's centre is the mean energy of the middle 80% of its filled states, over all its element's atoms, and its marks are the means around their 10% and 90% points. Its count includes its share of the bonds, so a formally empty shell has one too.", "Energies are from the Fermi level, and states are counted down to −17 eV. A shell may have gaps between its marks, so its centre is a mean and needn't be a level. Weight in a distant band can pull a mark far out, and the centre too.", "Densities of states are of both spins, and are converged to about 5%, except beside narrow peaks and in dips. Those at the Fermi level are averaged over about 0.1 eV, so beside a steep edge they take in its tail.", "The rest of the states lies in shells that aren't named, such as most elements' outer s, or in no orbital, as between the atoms. Most metals' empty p shells aren't projected on, so their neighbours' counts and shares take in part of that weight.", "These states are calculated without spin–orbit coupling, which would split Ta 5d."], "values": {"filled_shells": {"Ta 5d": {"electrons_per_atom": 4.1, "centre_eV": -1.73, "lower_mark_eV": -3.6, "upper_mark_eV": -0.5}, "V 3d": {"electrons_per_atom": 3.9, "centre_eV": -1.32, "lower_mark_eV": -3.2, "upper_mark_eV": -0.3}}, "states_at_the_fermi_level_per_eV_per_atom": 1.09, "mean_states_per_eV_per_atom_in_ranges_from_the_fermi_level": {"−1.5 to 0 eV": 1.71, "−0.3 to 0 eV": 1.21, "0 to 0.3 eV": 0.67, "0 to 1.5 eV": 0.75}, "shares_at_the_fermi_level_percent": {"V 3d": 44, "Ta 5d": 38, "the rest": 18}, "states_at_the_fermi_level_per_eV_per_atom_of_its_element": {"Ta 5d": 0.76, "V 3d": 1.03}}, "structure": {"cell": {"a": 5.056, "c": 28.184}, "sites": [["Ta", "3a", 0, 0, 0], ["Ta", "6c", 0, 0, 0.1674], ["Ta", "6c", 0, 0, 0.352], ["Ta", "6c", 0, 0, 0.4548], ["V", "18h", 0.1637, 0.8363, 0.7429]], "relaxed_in": "r²SCAN", "starting_structure": "a calculated one from the Open Quantum Materials Database"}, "ground_state": {"method": "r²SCAN", "program": "our DFT code", "energy_above_hull_meV_per_atom": 38, "magnetic_order": "none"}, "notes_on_the_results": {"notes": ["Within 1.5 eV of the Fermi level the density of states, per eV and atom and averaged over about 0.1 eV, is highest (2.18) at −1.15 eV. It stays above half of that from −1.78 to −0.03 eV, which reaches beyond those 1.5 eV. Within 1.5 eV of the Fermi level it is lowest (0.52) at +0.25 eV."]}, "run_times": {"this_property": ["Our DFT code, r²SCAN single point with density of states (13 atoms, 8×8×8 k-mesh, 15×15×15 k-mesh for the density of states): 43 s on 16 vCPUs (AMD EPYC)."]}}